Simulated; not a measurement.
{"formula": "Ca4HgCdPb2", "space_group": "R-3m", "property": "orbital make-up of the electronic states", "method": {"name": "r²SCAN, with Löwdin's projections of the states", "program": "our DFT code", "known_error": "In our tests on 61 crystals, our DFT code and VASP agreed within 0.05 eV on a centre and 1 point on a share nine times in ten, but another choice of orbitals often changes a share by 10 to 60% of itself, and typically moves a centre by 0.1 eV, or by 0.3 for an early metal's d and 0.7 for a metal's p."}, "notes": ["Our DFT code projects the states on free atoms' orbitals, made orthogonal by Löwdin's method, and our own script averages over energy, so counts and shares are approximate.", "A shell's centre is the mean energy of the middle 80% of its filled states, over all its element's atoms, and its marks are the means around their 10% and 90% points. Its count includes its share of the bonds, so a formally empty shell has one too.", "In our tests against measurement (in arXiv:1505.05245 and arXiv:2007.11150), r²SCAN put the d states of Zn and Cd 1.6 to 3.2 eV too high.", "Energies are from the Fermi level, and states are counted down to −17 eV. A shell may have gaps between its marks, so its centre is a mean and needn't be a level. Weight in a distant band can pull a mark far out, and the centre too.", "Densities of states are of both spins, and are converged to about 5%, except beside narrow peaks and in dips. Those at the Fermi level are averaged over about 0.1 eV, so beside a steep edge they take in its tail.", "The rest of the states lies in shells that aren't named, such as most elements' outer s, or in no orbital, as between the atoms. Most metals' empty p shells aren't projected on, so their neighbours' counts and shares take in part of that weight.", "The empty d shell of Ca is projected on for the shares, and not for the counts.", "The d shell of Ca is wide enough to take in part of the neighbours' states, so its weight at the Fermi level can be too high.", "These states are calculated without spin–orbit coupling, which would split Hg 5d and Pb 6p."], "caution": "The crystal's structure or ground state is in some doubt; see the notes after the results.", "structure": {"cell": {"a": 5.447, "c": 26.66}, "sites": [["Ca", "6c", 0, 0, 0.1238], ["Ca", "6c", 0, 0, 0.374], ["Hg", "3a", 0, 0, 0], ["Cd", "3b", 0, 0, 0.5], ["Pb", "6c", 0, 0, 0.249]], "relaxed_in": "r²SCAN", "starting_structure": "a calculated one from the Alexandria database"}, "values": {"filled_shells": {"Hg 5d": {"electrons_per_atom": 10.0, "centre_eV": -7.86, "lower_mark_eV": -7.9, "upper_mark_eV": -7.7}, "Cd 4d": {"electrons_per_atom": 10.0, "centre_eV": -9.4, "lower_mark_eV": -9.5, "upper_mark_eV": -9.3}, "Pb 6s": {"electrons_per_atom": 1.8, "centre_eV": -8.86, "lower_mark_eV": -9.4, "upper_mark_eV": -6.4}, "Pb 6p": {"electrons_per_atom": 4.2, "centre_eV": -1.87, "lower_mark_eV": -4.0, "upper_mark_eV": -0.9}}, "states_at_the_fermi_level_per_eV_per_atom": 0.12, "mean_states_per_eV_per_atom_in_ranges_from_the_fermi_level": {"−1.5 to 0 eV": 0.4, "−0.3 to 0 eV": 0.11, "0 to 0.3 eV": 0.4, "0 to 1.5 eV": 0.6}, "shares_at_the_fermi_level_percent": {"Ca 3d": 49, "Pb 6p": 13, "Pb 6s": 2, "the rest": 35}, "states_at_the_fermi_level_per_eV_per_atom_of_its_element": {"Ca 3d": 0.12, "Hg 5d": 0.001, "Cd 4d": 0.001, "Pb 6s": 0.011, "Pb 6p": 0.063}}, "ground_state": {"method": "r²SCAN", "program": "our DFT code", "energy_above_hull_meV_per_atom": 0, "magnetic_order": "none"}, "notes_on_the_results": {"notes": ["Within 1.5 eV of the Fermi level the density of states, per eV and atom and averaged over about 0.1 eV, is highest (0.99) at the upper end of that range. Within 1.5 eV of the Fermi level it is lowest (0.059) at −0.05 eV.", "The remaining notes are on the crystal's structure and ground state.", "The ground state's bands, in r²SCAN, touch or overlap only slightly, and that functional can close a real gap.", "Spin–orbit coupling takes the ground state's density of states at the Fermi level from 0.12 to 0.15 per eV per atom."]}, "run_times": {"this_property": ["Our DFT code, r²SCAN single point with density of states, 2 runs (8 atoms, 8×8×8 k-mesh, 14×14×14 k-mesh for the density of states): 29 to 37 s each on 16 vCPUs (Intel Xeon).", "Of these, the runs added for the analysis of the shells (methods run: r²SCAN) used 7.7 vCPU-minutes.", "Of these, the runs added for the analysis of the Fermi level (methods run: r²SCAN) used 9.9 vCPU-minutes.", "A calculation may also rest on runs that weren't added for it."]}}